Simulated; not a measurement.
{"formula": "(H3O)BF4", "space_group": "P-1", "property": "lattice thermal conductivity", "of": {"temperature_K": 600}, "method": {"name": "the phonons' Boltzmann equation with three-phonon, four-phonon and isotope scattering, and wave-like tunnelling between branches, on forces from r²SCAN+rVV10", "program": "The DFT code, phono3py 4.13 and FourPhonon 1.3, with our own scripts for the force constants", "known_error": "In our tests near 300 K, some in PBEsol, crystals that were too anharmonic for this method or had imaginary modes came out at 0.3 to 4 times the measured value."}, "notes": ["An element's sites are numbered in the order in which the structure lists them.", "Wavevectors q are in the reciprocal axes of the conventional cell.", "The remaining notes are on the crystal's structure and ground state.", "In a crystal of molecules, the gap in r²SCAN+rVV10 was typically 35 to 45% narrower than by G₀W₀ in our tests."], "caution": "Some of these results are doubtful; see the notes after them.", "values": {"conductivity_W_per_m_K": null}, "structure": {"cell": {"a": 4.369, "b": 5.927, "c": 6.164, "alpha": 79.58, "beta": 80.3, "gamma": 85.17}, "sites": [["H", "2i", 0.0395, 0.3388, 0.2979], ["H", "2i", 0.1356, 0.8092, 0.8395], ["H", "2i", 0.2482, 0.8186, 0.5699], ["B", "2i", 0.4377, 0.7099, 0.2018], ["O", "2i", 0.0674, 0.8047, 0.6935], ["F", "2i", 0.2599, 0.5307, 0.3328], ["F", "2i", 0.2592, 0.8452, 0.0524], ["F", "2i", 0.2916, 0.3776, 0.9091], ["F", "2i", 0.5022, 0.848, 0.3525]], "relaxed_in": "r²SCAN+rVV10", "starting_structure": "a measured one from the Crystallography Open Database"}, "ground_state": {"method": "r²SCAN+rVV10", "program": "dft", "energy_above_hull_meV_per_atom": 0, "magnetic_order": "none"}, "notes_on_the_results": {"notes": ["The conductivity isn't settled, since at 600 K the calculated widths of its phonons are on average 41.6% of their frequencies, counting none as over 100%, and we trust this perturbation theory only up to 8%. Without four-phonon scattering, whose calculated rates are unsure once they are so high, the mean width would be 8.2%. The fitted force constants give no imaginary phonon.", "Much of the heat would pass by tunnelling between modes, which this method overestimates in a crystal of weakly bound layers, chains or molecules. The solution itself came to 2.07 W/(m K), as a mean over directions. That and the figures below may be far off, and count as no values. In our tests, crystals that were too anharmonic mostly came out at 0.4 to 0.9 times their measured conductivities, but CuI at 4 times. The force constants were fitted to the forces in 142 randomly displaced supercells, with Born charges found by perturbation theory with r²SCAN.", "By direction, the solution came to 2.05 W/(m K) along a, 1.83 along b and 2.43 along c, and its principal values are 1.20, 2.48 and 2.52. The lowest lies 37° from the normal to a and c. The lowest isn't settled, since much of it is tunnelling between modes, which this method overestimates across weakly bound layers or chains. The middle principal value, 2.48, may be too high, since 93% of it is tunnelling between modes, which this method overestimates across weakly bound chains or molecules.", "The heat capacity is 3.53 MJ/(m³ K). In displacements as large as classical thermal motion's, the cubic forces are 28% of the harmonic ones. The strongest bonds set that figure, which says little of a loosely held atom. Over all the modes, most of which carry little heat, the phonons' widths are on average 41.6% of their frequencies, and would be 8.2% without four-phonon scattering. Four-phonon collisions make 46% of the scattering of those that carry the heat.", "Half of the heat is carried by phonons below 41 cm⁻¹, and nine tenths below 276, in a spectrum that reaches 3330 and whose widest gap runs from 1694 to 3098. Half is carried by free paths of over 2.3 nm, in modes that hold 0.31% of the heat capacity. Half is carried by phonons that are faster than 2.7 km/s, and half by those that live longer than 0.80 ps. These medians follow whichever modes still carry the heat, so more scattering can raise them.", "By frequency, in steps of 100 cm⁻¹ from zero, the shares of the heat are 82, 6, 5, 2, 0, 1, 0, 0, 0 and 1%, with 4% above 1000. By branch, counted from the lowest at each wavevector, the first 6 carry 22, 27, 30, 1, 1 and 1%, and the other 48 together 18%.", "These are the 8 modes with the largest shares of the heat on this mesh of 441 wavevectors, each with its number of equivalent wavevectors, its frequency, speed and lifetime, and their joint share: branch 3 at q = (1/9, 0, 0), ×2, 36 cm⁻¹, 4.7 km/s, 2.9 ps, 8.4%; branch 3 at q = (0, 1/7, 0), ×2, 31 cm⁻¹, 4.2 km/s, 2.4 ps, 5.2%; branch 2 at q = (0, 0, 1/7), ×2, 22 cm⁻¹, 3.0 km/s, 3.9 ps, 4.1%; branch 2 at q = (0, 1/7, 0), ×2, 23 cm⁻¹, 2.9 km/s, 2.5 ps, 2.6%; branch 1 at q = (1/9, 0, 0), ×2, 20 cm⁻¹, 3.3 km/s, 1.5 ps, 2.3%; branch 1 at q = (0, 0, 1/7), ×2, 18 cm⁻¹, 2.7 km/s, 2.5 ps, 2.1%; branch 1 at q = (0, 1/7, 0), ×2, 22 cm⁻¹, 2.7 km/s, 2.3 ps, 2.1%; branch 3 at q = (0, 0, 1/7), ×2, 39 cm⁻¹, 4.6 km/s, 0.81 ps, 2.0%. The modes nearest Γ also stand for the longer waves that the mesh misses, so their shares, and those of the lowest frequencies, depend on the mesh. The four-phonon rates are sampled at random, so the lifetime and share of a mode that is scattered mostly that way can be far off.", "It would be 14% higher without four-phonon scattering, the same with one isotope of each element, and the same by relaxation times. Tunnelling between modes gives 92% of it, or 1.9 W/(m K), which is left out of the shares of the heat above. In grains of 100 nm, whose walls scatter every phonon, it is 2.06 W/(m K), or 100% as much. That includes 1.9 W/(m K) of tunnelling, which was calculated again with the walls' scattering added to the modes' widths. Of the heat in those grains, tunnelling aside, half is carried below 42 cm⁻¹ and nine tenths below 281, and the lowest three branches carry 78%. Tunnelling isn't calculated again for the mean values without four-phonon scattering and with one isotope of each element, but is held at 1.9 W/(m K).", "By the fitted force constants, the lowest optical mode at Γ is 86 cm⁻¹, with 97% of its kinetic energy on F (36% on F2 and 34% on F3); and the lowest mode of the waves that double the cell, at q = (0, 0, 1/2), is 45 cm⁻¹, with 78% of its kinetic energy on F (36% on F3 and 27% on F2) and 11% on O. A mode can be low because its atoms are heavy, so these shares needn't show which atom is held most loosely.", "At 600 K its phonons are strongly damped. Heat then also shifts their frequencies, which is left out, and can change the value by a third or more. The widths and the four-phonon share may be too high, and the conductivity too low, since the crystal has stiff bonds, with phonons up to 3330 cm⁻¹, and where such bonds swing, as in a molecular ion, this method can overstate four-phonon scattering. Hydrogen's zero-point motion is large, and its effect on the force constants is left out. In our test, r²SCAN gave LiH 1.5 times its measured conductivity, and NaH 3 times a pressed pellet's.", "A separate calculation of its harmonic spectrum, by frozen waves, found no imaginary mode at its own wavevectors.", "The remaining notes are on the crystal's structure and ground state.", "Its volume ends 13% smaller and its cell's a ends 8% shorter than in the measured structure from which it began. The calculation leaves out thermal and zero-point expansion."]}, "run_times": {"this_property": ["Drawing of randomly displaced supercells: 3 s on 4 vCPUs (AMD EPYC).", "r²SCAN+rVV10 single point, 132 runs: from 4 s (90 atoms, 4 k-points) to 20 s (90 atoms, 2×2×2 k-mesh) on 16 vCPUs, summing to 19 min.", "r²SCAN+rVV10 single point, 14 runs: from 12 s to 19 s (both of those: 54 atoms, 6 k-points) on 4 vCPUs (Intel Xeon), summing to 3.5 min.", "r²SCAN DFPT permittivity and Born charges with their ground state (18 atoms, 64 k-points, further k-points of its own for the field's response): 10 s on 16 vCPUs (Intel Xeon).", "phono3py and FourPhonon, phonon Boltzmann transport with three-phonon scattering and randomly sampled four-phonon processes, after a fit of force constants to given forces (18 atoms, 441 three-phonon q-points): 13 min on 16 vCPUs (AMD EPYC).", "Together these used 8.8 vCPU-hours."]}}